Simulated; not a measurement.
{"formula": "Cd4BeSe5", "space_group": "I-4", "property": "point defect", "of": {"defect": "Li on Cd's site"}, "method": {"name": "HSE06 supercell at one k-point, with the atoms held where r²SCAN+rVV10 left them after a search in PBEsol, and corrected for its size", "program": "VASP 6.6.1, with our DFT code for the band gap and the permittivities, and pydefect 0.10.1 for the correction"}, "notes": ["Charges from +1 to −1 were calculated, in a supercell of 50 atoms whose images lie 11.0 Å apart. There, at one mean-value k-point, away from Γ, VASP relaxed ten defect structures with PBEsol, and then, with r²SCAN+rVV10, the best at each charge that the defect held. A relaxation stops, often at its first step in the second functional, once it is predicted to gain under 4 meV more in the first or 8 meV in the second, and that gain is counted. One that runs out of steps may have up to 50 meV left. The size correction (after Kumagai and Oba) uses a static permittivity of 9.7 to 9.8 by axis.", "This Li has no valence electron left to give once the defect's charge is −1, so at +1 the further holes are on the host's atoms. Only the nearest neighbours are listed, so longer bonds may be left out.", "The remaining notes are on the crystal's structure and ground state.", "The gap in r²SCAN+rVV10 is typically 20 to 30% too narrow, by our tests."], "caution": "Some of these results are doubtful; see the notes after them.", "values": {"host_band_gap_eV": 1.97, "stable_charges": [1, -1], "further_charges_may_be_stable": true, "transition_levels": [{"charges": "+1/-1", "above_valence_band_eV": 0.19, "below_conduction_band_eV": 1.78}]}, "structure": {"cell": {"a": 9.291, "c": 5.929}, "sites": [["Cd", "8g", 0.1036, 0.2903, 0.4995], ["Be", "2a", 0, 0, 0], ["Se", "2c", 0, 0.5, 0.25], ["Se", "8g", 0.085, 0.8198, 0.7844]], "relaxed_in": "r²SCAN+rVV10", "starting_structure": "a calculated one, made by putting other elements into a structure from the Materials Project or the Crystallography Open Database and relaxing it with the learned potential PET-OMat"}, "ground_state": {"method": "r²SCAN+rVV10", "program": "our DFT code", "energy_above_hull_meV_per_atom": 15, "magnetic_order": "none"}, "notes_on_the_results": {"notes": ["VASP then ran HSE06 on four of the defect's structures and on the perfect cell, with the atoms held. Those are the states that were stable in r²SCAN or might become so, and the hybrid hasn't tested any other charge. The valence-band top is the perfect cell's highest level, moved by r²SCAN's step from its k-point to the true top, and the gap of 2.0 eV is HSE06's by our DFT code.", "As the Fermi level rises through the gap, the defect's charge goes from +1 to −1. (+1/−1) lies 0.19 eV above the valence-band top and 1.78 eV below the conduction-band bottom. It takes more than one electron at once (negative U), and there the charge 0 lies 0.10 eV higher by a hydrogen-like estimate.", "Counting from the valence-band top, the study from r²SCAN+rVV10's energies, in the same gap, has (0/−1) shallow, about 0.089 eV from the valence-band top by a hydrogen-like model.", "At a charge of −1, it has 4 Se at 2.51 to 2.55 Å, where Cd had 4 Se at 2.64 Å. At a charge of +1, it has 4 Se at 2.41 to 2.56 Å, where Cd had 4 Se at 2.64 Å, and lies 0.6 Å off the site, and one Se atom has moved 1.0 Å towards the defect's site, and two Se have formed a bond of 2.43 Å.", "These further numbers aren't settled. Another state at a charge of 0 isn't counted, since some of the charge is in a band. If it is counted, then by HSE06's own states, at +1, 0 and −1, (+1/0) lies 0.18 eV above the valence-band top, and (0/−1) lies 0.20 eV above the valence-band top. The energy of so spread a hole depends on the cell. At its one k-point, the perfect crystal's highest filled level lies 0.11 eV below the valence-band top, and the hole gains up to 0.10 eV by exchange with itself.", "A charge of 0 came out stable in r²SCAN, and here its energy is only an estimate, so the level that skips it may be false."], "on_the_method": {"known_error": "Only two deep acceptors' levels were checked, which were 0.06 and 0.13 eV deeper than measured."}}, "run_times": {"this_property": ["Our DFT code, r²SCAN single point, 2 runs (10 atoms): 8 s (32 k-points) and 23 s (160 k-points) on 4 vCPUs (AMD EPYC).", "Our DFT code, r²SCAN single point with band energies, 2 runs (10 atoms, 32 k-points): 9 s (bands at 3 k-points) and 19 s (bands at 42 k-points) on 4 vCPUs (AMD EPYC).", "Our DFT code, HSE06 single point (10 atoms, 45 k-points): 55 s on 16 vCPUs (AMD EPYC).", "Our DFT code, r²SCAN single point with band energies (10 atoms, 5×5×5 k-mesh, bands at 4 k-points): 18 s on 4 vCPUs (AMD EPYC).", "Our DFT code, r²SCAN DFPT Γ-point phonons, permittivity and Born charges with their ground state (10 atoms, 81 k-points, 192-point k-mesh for the density and further k-points of its own for the field's response): 1.8 min on 16 vCPUs (AMD EPYC).", "pydefect, finite-size charge corrections, 14 runs: 2 to 5 s each on 4 vCPUs (AMD EPYC), summing to 41 s.", "Its runs, timed or not, include those on the perfect crystal, and the semilocal search for the defect's structures."]}}